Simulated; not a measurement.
{"formula": "TeO3", "space_group": "Pnna", "property": "surface energy and band edges", "of": {"face": "(0 1 0)", "terminations": ["half a plane of O, with O at 0.18 Å and O at 0.35 Å beneath it as cut", "half a plane of O, with Te at 1.03 Å beneath it as cut"]}, "method": {"name": "r²SCAN on a slab", "program": "dft"}, "notes": ["The cut leaves half of one plane on each side, and a face that ends in a whole plane can have very different values.", "The cut breaks 9.3 Te–O (1.92 to 1.97 Å) bonds per nm², for the two new faces together.", "The slab's two sides differ, so its energy and stress are their means, and any pair of numbers is in the order of the terminations.", "The slab is bare and stoichiometric. A learned potential (PET-OMat) chose its cut.", "The values leave out spin–orbit coupling.", "The remaining notes are on the crystal's structure and ground state.", "The gap in r²SCAN is typically 20 to 30% too narrow, by our tests."], "caution": "Some of these results are doubtful; see the notes after them.", "structure": {"cell": {"a": 5.141, "b": 4.819, "c": 8.363}, "sites": [["Te", "4c", 0.25, 0, 0.0925], ["O", "4d", 0.1136, 0.25, 0.25], ["O", "8e", 0.065, 0.2133, 0.9266]], "relaxed_in": "r²SCAN", "starting_structure": "a calculated one from the Alexandria database", "slab": {"atoms": 80, "thickness_A": 24.1, "surface_cell": {"a": 5.14, "b": 8.36, "gamma": 90.0}}}, "values": {"mean_surface_energy_J_per_m2": null, "ionisation_energy_eV": null, "electron_affinity_eV": null}, "ground_state": {"method": "r²SCAN", "program": "dft", "energy_above_hull_meV_per_atom": 42, "magnetic_order": "none"}, "notes_on_the_results": {"notes": ["As cut, the slab has an electric field inside, from a polar cut or from charge that passes between its sides, and it wasn't relaxed. Another termination of this face needn't have one. Such a field tilts a slab's levels, and makes its energy depend on its thickness. So its figures are unreliable, and none is given as a value.", "The remaining notes are on the crystal's structure and ground state.", "The crystal lies 42 meV per atom above another structure of this formula, a measured one (COD 7035629) in space group R-3c."], "on_the_method": {"known_error": "None applies, since it gives no value."}}, "run_times": {"this_property": ["The learned potential PET-OMat, first guess at the structure, which DFT may not use (16 atoms): 10 s on 4 vCPUs (AMD EPYC).", "The learned potential PET-OMat, screening and relaxations of candidate slabs, 3 runs (at most 128 atoms): from 84 s (1 face) to 10 min (13 faces) on 16 vCPUs (Intel Xeon), summing to 14 min.", "r²SCAN single point, 9 runs: from 12 s (32 atoms, 20 k-points, cell with vacuum) to 12 min (80 atoms, 77 k-points, cell with vacuum) on 16 vCPUs, summing to 15 min.", "r²SCAN single point, 6 runs: from 12 s (16 atoms, 60 k-points) to 57 s (48 atoms, 6 k-points, cell with vacuum) on 4 vCPUs (Intel Xeon), summing to 2.9 min.", "r²SCAN relaxation in a fixed cell, 6 runs (cell with vacuum): from 13 s (64 atoms, 8 k-points, 4 steps) to 56 s (48 atoms, 16 k-points, 8 steps) on 16 vCPUs, summing to 3.0 min.", "r²SCAN single point with band energies, 3 runs (cell with vacuum): from 40 s (64 atoms, 15 k-points, bands at 29 k-points) to 2.8 min (80 atoms, 12 k-points, bands at 29 k-points) on 16 vCPUs, summing to 4.7 min.", "r²SCAN single point with band energies, 2 runs (16 atoms, bands at 1 k-point): 14 s (54 k-points) and 15 s (75 k-points) on 4 vCPUs (Intel Xeon).", "HSE06 single point, 4 runs: from 10 s (16 atoms, 75 k-points) to 81 s (48 atoms, 6 k-points, cell with vacuum) on 16 vCPUs, summing to 2.9 min.", "Together these used 11 vCPU-hours.", "These runs were for 4 cuts of its faces together."]}}